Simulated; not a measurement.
{"material": "Ag(001) on HfGeO₄(001) (scheelite structure)", "family": "metal films on oxides and halides", "design": {"metal": "Ag(001)", "substrate": "HfGeO4(001)"}, "interface": "Ag(001) on HfGeO₄(001) (scheelite structure)", "metal_structure": "fcc", "model": "A clean film on a clean face, at 0 K. It is strained to a common cell with at least six of its atoms to a layer, and never to a smaller one or a multiple of that, even where the two lattices match, so it usually meets the face at many different sites. The work of adhesion is the work to part them, or twice the metal's surface energy if that is less. The contact angle follows from it by the Young–Dupré equation.", "method": "r²SCAN+rVV10 with PAW at 450 eV, in the DFT code. The learned potential PET-MAD searched for the face's reconstruction and the film's placing, and DFT relaxed the lowest that it found, with the ceramic's lower half held and the film's outer layers rigid. There is no dipole correction. Each material's crystal and surface energy, and an insulator's band edges, were calculated once beforehand, and aren't among this design's timed runs.", "check_against_measurements": {"summary": "The work of adhesion was compared with published wetting, mostly read at second hand (Harding 1970, Ogino 1973, Li 1992, Gladkikh 2015, and others). Nearly all is of liquid drops, whose works were divided by 0.78, the median ratio of the liquids' measured tensions to the calculated surface energies. On 46 pairs, changes were 0.73 J/m² off, against 0.84 for predicting none, but changes of substrate alone were no better than predicting none, and Fe, Co and Ni on silica came out about 1 J/m² too low. So the least change is supported only for a change of metal. A single contact angle, fitted to all pairs, does better, at 0.60. Pairs that reacted in the laboratory were left out, though some are allowed here, such as Ti on MgO. The angle was not scored, and the height and the barrier are unchecked. Three pairs that were found later, on Y₂O₃ and BaTiO₃, were missed by 0.4 to 0.6 J/m², and leave those figures nearly as they are. Only 16 of the listed crystals were compared, so the rest are unchecked, as are films of Sb, Bi and compounds.", "properties": {"work of adhesion": {"bar": "missed, with an error in a change of 0.73 J/m² where at most 0.45 was allowed, and 73% of signs right where 80% were needed", "least_change_taken_as_resolved": "0.8 J/m²"}}, "failed": {"a work of adhesion's change between two substrates": "an error in a change of 0.68 J/m², against a bar of 0.45 and 0.60 for predicting no change"}}, "known_limit": "The work to part is the strained film's, while the metal's surface energy is the unstrained one. The contact angle, the cap on the work of adhesion and any interface energy therefore mix the two, and may be biased where the strain changes the film's area by over 5%, as it does in this cell. The size of that bias wasn't calculated.", "work_of_adhesion_J_per_m2": 0.6, "work_to_part_J_per_m2": 0.6, "work_to_part_before_sides_relax_J_per_m2": 0.62, "work_to_part_by_PET_MAD_J_per_m2": 0.47, "given_back_as_sides_relax_J_per_m2": {"film": 0.01, "ceramic": 0.01}, "contact_angle_degrees": 122, "metal_surface_energy_J_per_m2": 1.29, "ceramic_surface_energy_mean_of_both_faces_J_per_m2": 1.44, "first_layer_above_highest_ceramic_atom_angstrom": 2.31, "first_layer_to_nearest_ceramic_atom": {"Ag–O": {"least_angstrom": 2.43, "mean_angstrom": 2.73, "film_atoms": 13, "film_atoms_near_the_least": 8, "near_means_within_angstrom": 0.35}, "Ag–Hf": {"least_angstrom": 3.37, "mean_angstrom": 3.81, "film_atoms": 13, "film_atoms_near_the_least": 6, "near_means_within_angstrom": 0.35}, "Ag–Ge": {"least_angstrom": 3.21, "mean_angstrom": 3.65, "film_atoms": 13, "film_atoms_near_the_least": 6, "near_means_within_angstrom": 0.35}}, "in_the_top_angstrom_of_a_cell_of_the_bare_face": "2 O, 1 Ge and 1 Hf", "area_angstrom2": 117.4, "film_principal_strains": [0.0428, 0.0428], "angle_as_laid_between_film_shortest_in_plane_bond_and_face_shortest_repeat_degrees": 29.7, "k_mesh": [3, 3, 1], "electron_barrier_with_HSE06_edges_eV": 1.4, "ceramic_HSE06_gap_on_its_mesh_eV": 6.27, "barrier_range_over_the_middle_atoms_eV": 0.22, "barrier_definition": "The bulk's HSE06 conduction edge, lined up on the electrostatic potential at the slab's middle atoms, less the slab's r²SCAN+rVV10 Fermi level. The range is the span of those atoms' line-ups. That span is between single sites of a thin, relaxed slab, and isn't the mean's error. In 173 test designs the innermost atoms alone moved the mean by at most about 0.25 eV.", "bulk_HSE06_and_r2SCAN_edges_seconds_on_16_CPUs": 67, "crystals": ["HfGeO₄ is indexed in I41/a, with a = 4.846 Å, c = 10.479 Å, as DFT relaxed it. It started from the Crystallography Open Database's entry 1001684, which PET-MAD relaxed first."], "structure_relaxed_by_PET_MAD": {"cell_angstrom": [[4.846, 9.691, 0.0], [-9.691, 4.846, 0.0], [0.0, 0.0, 28.958]], "elements": ["O", "O", "O", "O", "O", "O", "O", "O", "O", "O", "Hf", "Hf", "Hf", "Hf", "Hf", "Ge", "Ge", "Ge", "Ge", "Ge", "O", "O", "O", "O", "O", "O", "O", "O", "O", "O", "O", "O", "O", "O", "O", "O", "O", "O", "O", "O", "Ge", "Ge", "Ge", "Ge", "Ge", "Hf", "Hf", "Hf", "Hf", "Hf", "O", "O", "O", "O", "O", "O", "O", "O", "O", "O", "O", "O", "O", "O", "O", "O", "O", "O", "O", "O", "Hf", "Hf", "Hf", "Hf", "Hf", "Ge", "Ge", "Ge", "Ge", "Ge", "O", "O", "O", "O", "O", "O", "O", "O", "O", "O", "O", "O", "O", "O", "O", "O", "O", "O", "O", "O", "Hf", "Hf", "Hf", "Hf", "Hf", "Ge", "Ge", "Ge", "Ge", "Ge", "O", "O", "O", "O", "O", "O", "O", "O", "O", "O", "Ag", "Ag", "Ag", "Ag", "Ag", "Ag", "Ag", "Ag", "Ag", "Ag", "Ag", "Ag", "Ag", "Ag", "Ag", "Ag", "Ag", "Ag", "Ag", "Ag", "Ag", "Ag", "Ag", "Ag", "Ag", "Ag", "Ag", "Ag", "Ag", "Ag", "Ag", "Ag", "Ag", "Ag", "Ag", "Ag", "Ag", "Ag", "Ag", "Ag", "Ag", "Ag", "Ag", "Ag", "Ag", "Ag", "Ag", "Ag", "Ag", "Ag", "Ag", "Ag"], "positions_angstrom": [[-3.8, 6.029, 5.5], [-3.8, 10.874, 5.5], [-8.645, 6.029, 5.5], [1.046, 6.029, 5.5], [1.046, 10.874, 5.5], [-1.046, 8.507, 5.5], [-5.892, 3.662, 5.5], [-5.892, 8.507, 5.5], [3.799, 8.507, 5.5], [-1.046, 3.662, 5.5], [-2.423, 9.691, 6.467], [-7.268, 4.845, 6.467], [-7.268, 9.691, 6.467], [2.423, 9.691, 6.467], [-2.423, 4.845, 6.467], [-4.846, 7.268, 6.219], [-4.846, 12.114, 6.219], [0.0, 2.422, 6.219], [0.0, 7.268, 6.219], [0.0, 12.114, 6.219], [-3.606, 8.15, 7.172], [-3.606, 12.995, 7.172], [1.24, 3.304, 7.172], [1.24, 8.15, 7.172], [-3.606, 3.304, 7.172], [-1.24, 6.387, 7.172], [-1.24, 11.232, 7.172], [-6.086, 6.387, 7.172], [-6.086, 11.232, 7.172], [-1.24, 1.541, 7.172], [-1.326, 8.852, 8.188], [-6.171, 4.006, 8.188], [-6.171, 8.852, 8.188], [3.52, 8.852, 8.188], [-1.326, 4.006, 8.188], [-3.52, 5.685, 8.188], [-3.52, 10.53, 8.188], [-8.366, 5.685, 8.188], [1.326, 5.685, 8.188], [1.326, 10.53, 8.188], [-4.846, 4.846, 9.004], [-4.846, 9.691, 9.004], [4.846, 9.691, 9.004], [-0.0, 4.846, 9.004], [-0.0, 9.691, 9.004], [-2.423, 7.268, 9.004], [-2.423, 12.114, 9.004], [-7.269, 7.268, 9.004], [2.423, 7.268, 9.004], [-2.423, 2.423, 9.004], [-0.836, 6.145, 9.866], [-0.836, 10.991, 9.866], [-5.682, 6.145, 9.866], [-5.682, 10.991, 9.866], [-0.836, 1.3, 9.866], [-4.01, 8.392, 9.866], [-4.01, 13.237, 9.866], [0.836, 3.546, 9.866], [0.836, 8.392, 9.866], [-4.01, 3.546, 9.866], [-3.26, 6.164, 10.821], [-3.258, 11.007, 10.822], [-8.103, 6.164, 10.819], [1.589, 6.164, 10.816], [1.586, 11.009, 10.821], [-1.587, 8.372, 10.822], [-6.433, 3.527, 10.824], [-6.43, 8.371, 10.817], [3.258, 8.372, 10.82], [-1.589, 3.527, 10.817], [-4.845, 7.268, 11.603], [-4.844, 12.115, 11.606], [-0.002, 2.42, 11.601], [0.002, 7.269, 11.602], [-0.001, 12.111, 11.607], [-2.429, 4.841, 11.631], [-2.42, 9.691, 11.636], [-7.27, 4.845, 11.634], [2.428, 4.848, 11.626], [2.421, 9.689, 11.632], [-1.112, 5.697, 12.482], [-1.1, 10.533, 12.488], [-5.958, 5.698, 12.495], [-5.945, 10.534, 12.486], [-1.112, 0.847, 12.49], [-3.73, 8.836, 12.494], [-3.744, 13.694, 12.485], [1.113, 3.995, 12.478], [1.108, 8.844, 12.492], [-3.748, 4.001, 12.488], [-3.673, 6.392, 13.533], [-3.667, 11.235, 13.522], [-8.522, 6.401, 13.518], [1.177, 6.394, 13.505], [1.167, 11.247, 13.526], [-1.171, 8.135, 13.532], [-6.025, 3.3, 13.531], [-6.011, 8.14, 13.519], [3.68, 8.134, 13.518], [-1.177, 3.3, 13.501], [-4.86, 4.849, 14.169], [-4.831, 9.684, 14.162], [-4.848, 14.538, 14.162], [-0.0, 4.846, 14.135], [-0.001, 9.688, 14.17], [-2.418, 7.257, 14.443], [-2.426, 12.112, 14.45], [-7.272, 7.277, 14.422], [2.429, 7.258, 14.421], [-2.427, 2.433, 14.423], [-3.444, 8.494, 15.239], [-3.472, 13.365, 15.194], [1.385, 3.684, 15.181], [1.401, 8.493, 15.208], [-3.445, 3.703, 15.186], [-1.375, 6.006, 15.203], [-1.388, 10.854, 15.196], [-6.254, 6.045, 15.228], [-6.236, 10.839, 15.182], [-1.384, 1.207, 15.208], [-1.346, 19.703, 17.505], [-5.061, 14.045, 17.614], [-7.707, 12.654, 17.578], [-3.961, 18.166, 17.523], [-6.518, 16.619, 17.569], [-9.173, 15.222, 17.61], [-11.773, 13.785, 17.483], [-5.43, 20.814, 17.497], [-8.045, 19.261, 17.47], [-10.641, 17.778, 17.574], [-3.593, 11.503, 17.592], [-9.543, 21.912, 17.44], [-2.461, 15.5, 17.511], [-4.154, 9.391, 19.412], [-2.988, 13.534, 19.475], [-5.661, 12.003, 19.465], [-1.876, 17.623, 19.39], [-4.457, 16.143, 19.446], [-7.114, 14.638, 19.49], [-9.777, 13.127, 19.44], [-3.406, 20.225, 19.416], [-5.99, 18.744, 19.411], [-8.567, 17.274, 19.454], [-11.234, 15.742, 19.47], [-7.504, 21.343, 19.378], [-10.063, 19.886, 19.406], [-1.335, 19.668, 21.42], [-5.062, 14.076, 21.42], [-7.672, 12.586, 21.42], [-3.944, 18.177, 21.42], [-6.553, 16.686, 21.42], [-9.162, 15.195, 21.42], [-11.772, 13.704, 21.42], [-5.435, 20.786, 21.42], [-8.044, 19.295, 21.42], [-10.653, 17.804, 21.42], [-3.571, 11.467, 21.42], [-9.535, 21.904, 21.42], [-2.453, 15.567, 21.42], [-4.13, 9.417, 23.458], [-3.012, 13.517, 23.458], [-5.621, 12.026, 23.458], [-1.894, 17.618, 23.458], [-4.503, 16.126, 23.458], [-7.112, 14.636, 23.458], [-9.722, 13.145, 23.458], [-3.385, 20.227, 23.458], [-5.994, 18.736, 23.458], [-8.603, 17.245, 23.458], [-11.212, 15.754, 23.458], [-7.485, 21.345, 23.458], [-10.094, 19.854, 23.458]]}, "structure_relaxed_by_DFT": {"cell_angstrom": [[4.846, 9.691, 0.0], [-9.691, 4.846, 0.0], [0.0, 0.0, 28.958]], "elements": ["O", "O", "O", "O", "O", "O", "O", "O", "O", "O", "Hf", "Hf", "Hf", "Hf", "Hf", "Ge", "Ge", "Ge", "Ge", "Ge", "O", "O", "O", "O", "O", "O", "O", "O", "O", "O", "O", "O", "O", "O", "O", "O", "O", "O", "O", "O", "Ge", "Ge", "Ge", "Ge", "Ge", "Hf", "Hf", "Hf", "Hf", "Hf", "O", "O", "O", "O", "O", "O", "O", "O", "O", "O", "O", "O", "O", "O", "O", "O", "O", "O", "O", "O", "Hf", "Hf", "Hf", "Hf", "Hf", "Ge", "Ge", "Ge", "Ge", "Ge", "O", "O", "O", "O", "O", "O", "O", "O", "O", "O", "O", "O", "O", "O", "O", "O", "O", "O", "O", "O", "Hf", "Hf", "Hf", "Hf", "Hf", "Ge", "Ge", "Ge", "Ge", "Ge", "O", "O", "O", "O", "O", "O", "O", "O", "O", "O", "Ag", "Ag", "Ag", "Ag", "Ag", "Ag", "Ag", "Ag", "Ag", "Ag", "Ag", "Ag", "Ag", "Ag", "Ag", "Ag", "Ag", "Ag", "Ag", "Ag", "Ag", "Ag", "Ag", "Ag", "Ag", "Ag", "Ag", "Ag", "Ag", "Ag", "Ag", "Ag", "Ag", "Ag", "Ag", "Ag", "Ag", "Ag", "Ag", "Ag", "Ag", "Ag", "Ag", "Ag", "Ag", "Ag", "Ag", "Ag", "Ag", "Ag", "Ag", "Ag"], "positions_angstrom": [[-3.8, 6.029, 5.5], [-3.8, 10.874, 5.5], [-8.645, 6.029, 5.5], [1.046, 6.029, 5.5], [1.046, 10.874, 5.5], [-1.046, 8.507, 5.5], [-5.892, 3.662, 5.5], [-5.892, 8.507, 5.5], [3.799, 8.507, 5.5], [-1.046, 3.662, 5.5], [-2.423, 9.691, 6.467], [-7.268, 4.845, 6.467], [-7.268, 9.691, 6.467], [2.423, 9.691, 6.467], [-2.423, 4.845, 6.467], [-4.846, 7.268, 6.219], [-4.846, 12.114, 6.219], [0.0, 2.422, 6.219], [0.0, 7.268, 6.219], [0.0, 12.114, 6.219], [-3.606, 8.15, 7.172], [-3.606, 12.995, 7.172], [1.24, 3.304, 7.172], [1.24, 8.15, 7.172], [-3.606, 3.304, 7.172], [-1.24, 6.387, 7.172], [-1.24, 11.232, 7.172], [-6.086, 6.387, 7.172], [-6.086, 11.232, 7.172], [-1.24, 1.541, 7.172], [-1.326, 8.852, 8.188], [-6.171, 4.006, 8.188], [-6.171, 8.852, 8.188], [3.52, 8.852, 8.188], [-1.326, 4.006, 8.188], [-3.52, 5.685, 8.188], [-3.52, 10.53, 8.188], [-8.366, 5.685, 8.188], [1.326, 5.685, 8.188], [1.326, 10.53, 8.188], [-4.846, 4.846, 9.004], [-4.846, 9.691, 9.004], [4.846, 9.691, 9.004], [-0.0, 4.846, 9.004], [-0.0, 9.691, 9.004], [-2.423, 7.268, 9.004], [-2.423, 12.114, 9.004], [-7.269, 7.268, 9.004], [2.423, 7.268, 9.004], [-2.423, 2.423, 9.004], [-0.836, 6.145, 9.866], [-0.836, 10.991, 9.866], [-5.682, 6.145, 9.866], [-5.682, 10.991, 9.866], [-0.836, 1.3, 9.866], [-4.01, 8.392, 9.866], [-4.01, 13.237, 9.866], [0.836, 3.546, 9.866], [0.836, 8.392, 9.866], [-4.01, 3.546, 9.866], [-3.261, 6.159, 10.8], [-3.259, 11.004, 10.804], [-8.105, 6.159, 10.798], [1.587, 6.159, 10.797], [1.584, 11.005, 10.799], [-1.587, 8.377, 10.8], [-6.432, 3.532, 10.804], [-6.43, 8.378, 10.798], [3.261, 8.377, 10.798], [-1.588, 3.532, 10.798], [-4.845, 7.269, 11.648], [-4.843, 12.115, 11.651], [-0.002, 2.421, 11.644], [0.001, 7.27, 11.645], [-0.003, 12.112, 11.652], [-2.429, 4.842, 11.643], [-2.419, 9.692, 11.646], [-7.271, 4.845, 11.645], [2.429, 4.848, 11.64], [2.422, 9.69, 11.639], [-1.108, 5.687, 12.464], [-1.096, 10.526, 12.466], [-5.956, 5.691, 12.475], [-5.942, 10.531, 12.467], [-1.109, 0.843, 12.466], [-3.734, 8.846, 12.476], [-3.749, 13.7, 12.465], [1.108, 4.002, 12.461], [1.107, 8.848, 12.468], [-3.751, 4.006, 12.468], [-3.684, 6.387, 13.481], [-3.672, 11.236, 13.496], [-8.53, 6.395, 13.475], [1.166, 6.388, 13.466], [1.16, 11.241, 13.48], [-1.163, 8.139, 13.484], [-6.02, 3.3, 13.498], [-6.001, 8.148, 13.473], [3.684, 8.141, 13.475], [-1.169, 3.303, 13.469], [-4.859, 4.847, 14.208], [-4.83, 9.689, 14.207], [-4.851, 14.539, 14.199], [-0.0, 4.844, 14.18], [0.002, 9.688, 14.205], [-2.422, 7.258, 14.408], [-2.424, 12.114, 14.456], [-7.267, 7.275, 14.389], [2.426, 7.261, 14.397], [-2.429, 2.429, 14.404], [-3.431, 8.493, 15.174], [-3.456, 13.383, 15.147], [1.41, 3.682, 15.125], [1.411, 8.5, 15.148], [-3.434, 3.696, 15.136], [-1.404, 6.004, 15.141], [-1.399, 10.841, 15.148], [-6.264, 6.042, 15.163], [-6.258, 10.843, 15.128], [-1.405, 1.192, 15.148], [-1.302, 19.648, 17.451], [-5.066, 14.053, 17.525], [-7.675, 12.62, 17.54], [-3.996, 18.178, 17.487], [-6.544, 16.664, 17.535], [-9.17, 15.218, 17.52], [-11.735, 13.758, 17.448], [-5.397, 20.803, 17.464], [-8.086, 19.308, 17.43], [-10.652, 17.796, 17.505], [-3.592, 11.464, 17.516], [-9.547, 21.901, 17.422], [-2.491, 15.505, 17.474], [-4.144, 9.392, 19.354], [-3.003, 13.515, 19.398], [-5.644, 12.009, 19.387], [-1.892, 17.619, 19.337], [-4.473, 16.133, 19.377], [-7.116, 14.638, 19.41], [-9.762, 13.135, 19.373], [-3.39, 20.218, 19.354], [-6.008, 18.752, 19.352], [-8.589, 17.261, 19.381], [-11.228, 15.751, 19.394], [-7.497, 21.344, 19.329], [-10.08, 19.874, 19.352], [-1.339, 19.667, 21.298], [-5.066, 14.076, 21.298], [-7.675, 12.585, 21.298], [-3.948, 18.176, 21.298], [-6.557, 16.685, 21.298], [-9.166, 15.194, 21.298], [-11.776, 13.703, 21.298], [-5.439, 20.785, 21.298], [-8.048, 19.294, 21.298], [-10.657, 17.804, 21.298], [-3.575, 11.467, 21.298], [-9.539, 21.904, 21.298], [-2.457, 15.567, 21.298], [-4.134, 9.417, 23.336], [-3.016, 13.517, 23.336], [-5.625, 12.026, 23.336], [-1.898, 17.617, 23.336], [-4.507, 16.126, 23.336], [-7.116, 14.635, 23.336], [-9.725, 13.144, 23.336], [-3.389, 20.226, 23.336], [-5.998, 18.735, 23.336], [-8.607, 17.244, 23.336], [-11.216, 15.753, 23.336], [-7.489, 21.344, 23.336], [-10.098, 19.854, 23.336]]}, "run_times": ["search of a film's placings with PET-MAD (172 atoms): 88 s on 16 vCPUs (AMD EPYC).", "r²SCAN+rVV10 relaxation of a slab, 5 runs (52 to 172 atoms): 65 to 639 s each on 16 vCPUs (AMD EPYC, Intel Xeon).", "r²SCAN+rVV10 levels of a slab (172 atoms): 345 s on 16 vCPUs (AMD EPYC)."]}